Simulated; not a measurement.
{"formula": "Rb2La2USe6", "space_group": "C2/m", "property": "magnetic ordering temperature, exchange couplings and magnons", "method": {"name": "r²SCAN linear response, with a classical Monte Carlo", "program": "The DFT code and UppASD 6.0.2", "known_error": "Our tests had too few crystals with such spins to give its error."}, "notes": ["These values belong to the calculated collinear order, which may well not be the real one, and another order would have others.", "The spins are turned slightly, with all the electrons free to relax, and the energy is mapped on E = −Σ J e·e over pairs of unit vectors, so a positive J favours parallel spins.", "The response is on a k-mesh of 40 points, with 232 empty bands and a smearing of 0.05 eV.", "The Curie–Weiss temperature is much rougher than an ordering temperature, and can have the wrong sign where couplings compete.", "With the same couplings, quantum spins S would have mean-field and Curie–Weiss temperatures (S + 1)/S times as large as these classical ones.", "The remaining notes are on the crystal's structure and ground state.", "A partly filled 5f shell has several states in r²SCAN, and a calculation can end in one that is up to 0.1 eV per atom above the lowest, with another gap and another ranking of the magnetic orders.", "The ground state's moments on uranium are the spins alone, without the orbital moments that spin–orbit coupling brings. The real moments on uranium, and their order, may be quite different, or they may vanish.", "r²SCAN puts the filled 5f levels of uranium too high and the empty ones too low, so the real gap may be much wider than r²SCAN's.", "With spin–orbit coupling a gap in r²SCAN+rVV10 is usually too narrow, so it needn't be nearer the real one than the gap without.", "r²SCAN+rVV10 can choose the wrong magnetic order, or give one to a crystal that really has none."], "caution": "Some of these results are doubtful; see the notes after them.", "structure": {"cell": {"a": 7.553, "b": 13, "c": 8.362, "beta": 107.84}, "sites": [["Rb", "4g", 0, 0.1706, 0], ["La", "4h", 0, 0.3338, 0.5], ["U", "2c", 0, 0, 0.5], ["Se", "4i", 0.2477, 0, 0.3031], ["Se", "8j", 0.2256, 0.1599, 0.6974]], "relaxed_in": "r²SCAN+rVV10", "starting_structure": "a calculated one from the Alexandria database"}, "values": {"neel_temperature_K": null}, "ground_state": {"method": "r²SCAN+rVV10", "program": "dft", "energy_above_hull_meV_per_atom": 35, "magnetic_order": "antiferromagnetic"}, "notes_on_the_results": {"notes": ["Because of the f moments of U, none of the figures below is given as a value.", "In this calculation it is an insulator. Its spins are U 2.00 μB, with what they induce around them. Spin–orbit coupling is left out, and the functional describes the f moments of U badly, so what follows may be far from the truth.", "The chief couplings in meV, each with the first atom's number of such neighbours and how their spins lie: U–U −0.16 (2 at 7.52 Å, opposed), +0.12 (2 at 7.52 Å, parallel), +0.09 (2 at 7.55 Å, opposed).", "All of one atom's couplings add up to: U +0.40 meV. In such a sum each counts as positive where it favours this order. The model fades them out between 7 and 14 Å, and each sum is of the faded ones, though the chief couplings are given whole. Pairs that the crystal's symmetry relates have different couplings in this order, which no Heisenberg model on a rigid lattice would give. The couplings are therefore averaged, and then add up to: U −0.16 meV. In the model, parallel spins lie 0.14 meV per spin below this order, with the structure held.", "Cooled in UppASD, the model ends in another collinear order, 0.22 meV per spin below this order. In that state the U–U pairs at 7.52 Å that are parallel in this order have a mean cosine of −1.00, and the U–U pairs at 7.55 Å that are opposed in this order have a mean cosine of +1.00. That is for the averaged couplings. With those that were calculated, a small turn lowers this order's energy.", "In a classical Monte Carlo (UppASD) the cooled state orders at 0.63 K, against 1.1 K in mean field. That state isn't the collinear order that was calculated. Couplings from small turns may not hold so far from the calculated order, so they suggest only that turning some spins would lower it. The Curie–Weiss temperature is +0.48 K for these classical spins.", "In our tests this response put near neighbours' couplings up to about 4 meV too far in favour of the order that it started from. With couplings as weak as these, that can decide whether the order is stable, and raise its temperature and its magnons' energies and speeds.", "The remaining notes are on the crystal's structure and ground state.", "In its magnetic order, a distortion strains the crystal by up to 0.2%, which is averaged out in the structure that is given.", "The ground state's band edges weren't searched for again with spin–orbit coupling, so its gap with that may be too wide."]}, "run_times": {"this_property": ["r²SCAN single point (22 atoms, 24 k-points, spin-polarised, light settings): 31 s on 16 vCPUs (Intel Xeon).", "r²SCAN single point with exchange couplings (22 atoms, 40 k-points, spin-polarised): 20 min on 32 vCPUs (Intel Xeon).", "UppASD, classical Heisenberg Monte Carlo temperature scan with the model's ground state (2 spins and 30 couplings per cell, supercells of some thousands of spins): 24 s on 16 vCPUs (AMD EPYC).", "Together these used 11 vCPU-hours."]}}